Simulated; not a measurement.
{"formula": "Rb2BaU2S7", "space_group": "I4/mmm", "property": "electric field gradients and quadrupole couplings", "method": {"name": "r²SCAN+rVV10", "program": "dft", "known_error": "In our tests on 74 crystals, none a known magnet or with a U, 83 quadrupole couplings lay typically 10% from the measured ones, but small ones can be far off, and in four salts with nearly degenerate d orbitals Fe's Mössbauer splittings were mostly 1.6 to 3 times too large."}, "notes": ["The gradients are for atoms at rest. Vzz is the tensor's principal value of largest size. A coupling is the size of eQVzz/h, for the isotope's tabulated quadrupole moment Q (Stone, IAEA, INDC(NDS)-0833, 2021). A site's number counts its element's sites in the structure's order.", "Spin–orbit coupling is left out, which can move the gradients at and beside U. In our tests it moved some heavy elements' by next to nothing, and Bi's in Bi₂Se₃ by over half.", "The gradients are those of the magnetic state, whose order, uneven filling of the orbitals or slight distortion can give a site a gradient or an asymmetry that the structure's symmetry forbids. Where it makes a site's atoms differ, the largest is given. An NQR line leaves out the hyperfine field of that order, which would split it.", "The remaining notes are on the crystal's structure and ground state.", "A partly filled 5f shell has several states in r²SCAN, and a calculation can end in one that is up to 0.1 eV per atom above the lowest, with another gap and another ranking of the magnetic orders.", "The ground state's moments on uranium are the spins alone, without the orbital moments that spin–orbit coupling brings. The real moments on uranium, and their order, may be quite different, or they may vanish.", "r²SCAN puts the filled 5f levels of uranium too high and the empty ones too low, so the real gap may be much wider than r²SCAN's.", "With spin–orbit coupling a gap in r²SCAN+rVV10 is usually too narrow, so it needn't be nearer the real one than the gap without.", "r²SCAN+rVV10 can choose the wrong magnetic order, or give one to a crystal that really has none."], "caution": "The crystal's structure or ground state is in some doubt; see the notes after the results.", "values": {"sites": {"Rb": {"Vzz_1e21_V_per_m2": -0.52, "asymmetry": 0.0, "Vzz_axis": "along c (towards a neighbouring S)", "isotope": "87Rb", "quadrupole_coupling_size_MHz": 1.67, "highest_NQR_line_MHz": 0.833}, "Ba": {"Vzz_1e21_V_per_m2": -0.44, "asymmetry": 0.0, "isotope": "137Ba", "quadrupole_coupling_size_MHz": 2.54, "highest_NQR_line_MHz": 1.27}, "U": {"Vzz_1e21_V_per_m2": null}, "S1": {"Vzz_1e21_V_per_m2": 1.66, "asymmetry": 0.0, "isotope": "33S", "quadrupole_coupling_size_MHz": 2.79, "highest_NQR_line_MHz": 1.39}, "S2": {"Vzz_1e21_V_per_m2": -2.55, "asymmetry": 0.0, "isotope": "33S", "quadrupole_coupling_size_MHz": 4.28, "highest_NQR_line_MHz": 2.14}, "S3": {"Vzz_1e21_V_per_m2": 1.35, "asymmetry": 0.18, "isotope": "33S", "quadrupole_coupling_size_MHz": 2.26, "highest_NQR_line_MHz": 1.14}}}, "structure": {"cell": {"a": 5.205, "c": 26.558}, "sites": [["Rb", "4e", 0, 0, 0.1845], ["Ba", "2a", 0, 0, 0], ["U", "4e", 0, 0, 0.4017], ["S", "2b", 0, 0, 0.5], ["S", "4e", 0, 0, 0.3094], ["S", "8g", 0, 0.5, 0.0879]], "relaxed_in": "r²SCAN+rVV10", "starting_structure": "a calculated one from the Alexandria database"}, "ground_state": {"method": "r²SCAN+rVV10", "program": "dft", "energy_above_hull_meV_per_atom": 0, "magnetic_order": "antiferromagnetic", "kind_of_order_is_decided_in_this_method": false}, "notes_on_the_results": {"notes": ["In 10²¹ V/m², Vzz comes out as −8.68 (asymmetry 0.00) at U. That isn't given as a value, since the f shell may be partly filled, and this calculation can't be relied on for which of its orbitals are filled.", "The remaining notes are on the crystal's structure and ground state.", "Its orders lie further apart than couplings of spins could put them, mostly by their fillings of the 5f orbitals, so the order is in doubt."]}, "run_times": {"this_property": ["r²SCAN+rVV10 single point with electric field gradients (24 atoms, 75 k-points, spin-polarised): 32 s on 16 vCPUs (AMD EPYC)."]}}